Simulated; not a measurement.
{"material": "amorphous SiO₂/largely crystalline HfO₂ with an oxide layer of Zr, at 10.9×10¹⁴ cations/cm²", "family": "thinner and thicker dipole layers between amorphous silica and largely crystalline hafnia", "design": {"dopant": "Zr", "codopant": null, "share": 50, "cations": 12}, "added_cations_1e14_per_cm2": {"Zr": 10.88}, "method": "Learned potentials made this structure. NEP89 quenched the two films, and PET-MAD relaxed them, and then, with every mass set to 25 u, melted the middle of the stack at 5000 K, held it at 3200 K for 4.5 ps, cooled it to 1400 K in 9 ps and then to 100 K, and relaxed it. r²SCAN at 500 eV (PAW, Γ point, dipole correction) then relaxed it for up to 12 steps, towards 0.12 eV/Å. Atoms tagged 0 stayed where the potentials put them, and those tagged 2 moved as one body. The undoped stacks' and crystalline oxides' values were calculated beforehand in the DFT code, with the same PAW files. A threshold shift is the vacuum step of a blank, which is the same stack with a layer of HfO₂, less this stack's. The blank's layer has as many cations as this one. What HSE06 adds to the blank is taken from a blank with eight. No cell was tested for whether bonds still join the silica to the hafnia.", "check_against_measurements": "At this dose the method failed its check. With La, Al and Y, mean shifts from the blank were 0.37 V off, where predicting no shift gives 0.29, though the three came out in the measured order. From the stack with no layer, which wasn't the check's zero, they were 0.20 V off. The measured values were interpolated or scaled from other doses, and the other elements and quantities are unchecked at this one. No measured shift was compared for Zr.", "limits": "There is no silicon channel, gate metal or fixed charge, and the layer was put at the interface by hand. The potentials have no explicit long-range electrostatics. PET-MAD's energies favour large dipoles more than r²SCAN's do, so it probably exaggerates differences between layers. The slab's free faces can set its gap. The melt's height is fixed by an assumed volume for each oxide, which the added thickness mostly repeats.", "note": "This is one small glass. Its step scatters from glass to glass by 0.6 to 1.2 V, depending on the layer, so only the mean of many is a prediction. A state's shares are as the DFT code divides it among the atoms, and another division would give other shares.", "zero_of_the_shifts": "The blank only adds HfO₂ to HfO₂, which should shift nothing, yet its vacuum step lies 0.41 ± 0.05 V from that of the stack with no layer, for an unknown cause. So the zero of these shifts is unsure by about that much, and those from the blank were mostly more negative than the measured ones. This layer's mean shift is negative from the blank and positive from the stack with no layer, so the calculation doesn't show which way it moves a threshold.", "threshold_shift_of_all_cells_V": {"mean": -0.118, "standard_error": 0.066, "cells": 128, "mean_from_the_stack_with_no_layer": 0.292}, "r2SCAN": {"vacuum_step_hafnia_less_silica_eV": -1.58, "slab_gap_eV": 4.329, "highest_filled_state_shares": {"O": 0.95, "Si": 0.0, "Hf": 0.03, "Zr": 0.01}, "lowest_empty_state_shares": {"O": 0.35, "Si": 0.01, "Hf": 0.07, "Zr": 0.57}, "threshold_shift_V": -0.23, "largest_force_left_eV_per_angstrom": 0.114, "dopants": {"Zr": {"effective_coordination_number": 5.0, "oxygen_bond_angstrom": 2.055, "share_of_its_oxygens_on_Si": 0.42, "share_of_its_oxygens_on_Hf": 0.47}}, "Si_O_Si_bridges": 39, "oxygens_on_one_Si": 18, "O_O_bonds": 0}, "structure_from_the_learned_potentials": {"cell_angstrom": [10.5, 10.5, 31.0], "elements": "O Si Si Si O O O Si O O O Si Si O Si O Si Si Si O Si O O Si O O O Si Si O O O O O Si O O Si O O Si O O O O Si O O Si O O O O Si O Si O O O Si Si O O Si O O O O O O O O Hf O O Hf O O O O Hf O O Hf Hf O Hf O O O Hf O Hf O O O O O Hf O Hf O O O Hf O O Hf O O Hf Hf O O Hf O O O O Hf Hf O O O O Hf O Hf O O Hf O O O Hf O O O Hf O Hf O O Hf O Zr O Zr Zr O O O O Zr O Zr Zr O Zr O Zr O O Zr O O O O O O O Zr O O O O O O Zr Zr", "tags": "111000111110010001101110010110011100010110000011001010110000011100100001212122111212211222111112212121112212111121222211221111222212112222221121111111111111111111111111111111111111", "positions_angstrom": [[0.181, 5.95, 14.342], [0.615, 7.581, 14.13], [6.384, 7.398, 9.411], [1.159, 3.825, 6.201], [6.919, 7.622, 6.217], [6.469, 1.469, 6.438], [10.131, 3.975, 10.042], [9.481, 2.654, 10.738], [9.845, 7.406, 17.493], [7.923, 10.351, 11.344], [3.882, 9.968, 11.497], [8.874, 3.632, 6.527], [10.361, 4.846, 8.702], [8.263, 3.132, 14.379], [3.841, 4.795, 6.005], [1.033, 4.197, 7.788], [7.846, 0.888, 7.116], [7.336, 0.9, 10.247], [4.718, 9.922, 10.111], [4.77, 3.497, 5.606], [6.698, 6.662, 12.282], [10.011, 1.229, 10.168], [9.989, 8.326, 13.233], [8.081, 8.376, 7.101], [1.217, 0.791, 8.438], [5.114, 6.452, 12.617], [1.856, 8.238, 7.619], [4.98, 2.807, 14.042], [0.449, 0.028, 9.613], [8.982, 2.022, 6.82], [10.392, 9.069, 9.071], [2.115, 7.504, 13.527], [5.446, 8.502, 10.109], [2.491, 4.212, 12.438], [2.26, 1.358, 7.335], [3.602, 4.779, 7.604], [3.718, 9.927, 8.829], [9.576, 2.384, 13.754], [2.317, 4.683, 5.413], [7.861, 2.418, 10.647], [3.536, 3.331, 11.566], [7.567, 8.204, 8.66], [1.594, 2.268, 6.187], [10.159, 4.002, 5.575], [4.715, 6.122, 5.684], [6.066, 3.047, 6.489], [0.694, 8.42, 15.53], [5.712, 0.706, 10.175], [0.318, 7.854, 8.094], [0.245, 6.421, 8.868], [1.366, 10.16, 10.886], [8.157, 9.908, 6.56], [0.288, 2.934, 14.731], [4.162, 3.597, 8.547], [9.956, 2.887, 12.274], [2.532, 0.34, 11.749], [7.372, 3.883, 5.965], [3.384, 2.216, 8.148], [7.768, 0.681, 8.701], [3.17, 9.232, 7.452], [5.41, 7.195, 6.693], [3.971, 3.919, 10.116], [6.919, 6.523, 10.657], [0.801, 7.959, 17.087], [5.585, 6.609, 8.208], [2.811, 0.039, 6.559], [2.835, 1.876, 11.317], [9.612, 7.793, 6.974], [8.996, 4.578, 7.849], [4.389, 8.449, 6.761], [5.712, 3.369, 8.061], [5.595, 1.307, 14.286], [4.213, 10.496, 25.159], [9.993, 6.945, 20.081], [5.686, 10.497, 23.774], [3.357, 10.447, 21.463], [2.921, 8.753, 25.531], [8.206, 6.995, 23.579], [7.487, 9.986, 15.084], [7.411, 1.751, 21.97], [0.68, 1.775, 20.232], [8.209, 3.496, 23.58], [9.455, 8.737, 21.686], [4.214, 3.496, 25.161], [6.798, 5.249, 24.065], [9.836, 3.09, 20.772], [7.458, 1.476, 15.665], [5.681, 6.997, 23.771], [0.114, 1.746, 25.582], [0.114, 8.747, 25.584], [5.588, 1.579, 19.14], [1.879, 0.024, 20.111], [7.994, 3.657, 21.418], [4.335, 1.707, 21.196], [6.859, 5.372, 21.859], [2.96, 10.497, 23.573], [5.361, 8.745, 25.587], [1.772, 8.587, 21.79], [9.465, 3.496, 25.162], [7.245, 7.16, 19.713], [1.547, 5.251, 24.06], [1.837, 5.218, 22.016], [7.933, 6.817, 15.702], [1.801, 1.771, 21.962], [1.551, 1.748, 24.058], [0.43, 6.999, 23.769], [5.814, 3.721, 15.082], [6.801, 1.746, 24.067], [3.419, 2.552, 14.534], [9.448, 5.278, 22.021], [5.949, 5.364, 19.763], [8.393, 6.962, 21.449], [5.685, 3.497, 23.774], [3.811, 1.991, 18.32], [1.55, 8.749, 24.057], [0.434, 10.498, 23.768], [0.112, 5.248, 25.584], [5.359, 5.248, 25.587], [6.205, 8.745, 17.728], [3.25, 3.41, 21.522], [9.463, 6.997, 25.161], [8.212, 10.49, 23.581], [4.338, 8.73, 21.524], [9.84, 0.224, 20.308], [4.324, 5.047, 21.22], [8.154, 10.406, 21.45], [2.958, 3.499, 23.577], [9.468, 10.494, 25.16], [8.172, 5.249, 25.535], [8.174, 1.749, 25.536], [0.436, 8.839, 20.3], [2.918, 5.252, 25.53], [4.316, 10.211, 19.366], [1.156, 9.075, 18.229], [6.799, 8.747, 24.064], [2.954, 7.006, 23.575], [0.433, 3.499, 23.769], [2.922, 1.749, 25.53], [4.21, 6.998, 25.159], [5.362, 1.746, 25.587], [3.269, 6.874, 21.333], [6.864, 0.074, 19.9], [8.172, 8.746, 25.537], [0.331, 5.082, 20.608], [7.081, 8.1, 12.959], [8.437, 9.569, 13.117], [0.969, 1.716, 18.234], [10.461, 3.063, 16.956], [2.001, 4.143, 14.392], [4.189, 4.806, 18.232], [2.899, 10.454, 16.278], [3.468, 5.331, 14.992], [6.387, 1.629, 17.291], [6.551, 8.355, 15.909], [4.744, 8.983, 14.625], [5.804, 8.712, 19.832], [2.207, 5.187, 18.155], [5.231, 6.807, 15.723], [3.758, 0.24, 14.614], [6.967, 8.722, 21.826], [3.989, 7.118, 14.061], [6.267, 3.303, 19.999], [4.908, 3.211, 12.478], [5.149, 5.002, 16.484], [8.225, 4.887, 19.742], [9.024, 4.52, 16.558], [1.96, 6.81, 17.087], [9.137, 1.646, 16.625], [0.121, 4.696, 18.505], [1.776, 3.962, 16.521], [4.66, 7.009, 19.761], [2.684, 0.412, 18.157], [1.958, 6.442, 19.846], [1.925, 3.599, 20.008], [9.232, 0.836, 13.814], [2.276, 0.214, 13.327], [6.637, 5.414, 17.751], [7.653, 5.576, 13.004], [8.706, 5.336, 14.657], [8.702, 5.905, 18.062]]}, "structure_after_r2SCAN": {"cell_angstrom": [10.5, 10.5, 31.0], "elements": "O Si Si Si O O O Si O O O Si Si O Si O Si Si Si O Si O O Si O O O Si Si O O O O O Si O O Si O O Si O O O O Si O O Si O O O O Si O Si O O O Si Si O O Si O O O O O O O O Hf O O Hf O O O O Hf O O Hf Hf O Hf O O O Hf O Hf O O O O O Hf O Hf O O O Hf O O Hf O O Hf Hf O O Hf O O O O Hf Hf O O O O Hf O Hf O O Hf O O O Hf O O O Hf O Hf O O Hf O Zr O Zr Zr O O O O Zr O Zr Zr O Zr O Zr O O Zr O O O O O O O Zr O O O O O O Zr Zr", "tags": "111000111110010001101110010110011100010110000011001010110000011100100001212122111212211222111112212121112212111121222211221111222212112222221121111111111111111111111111111111111111", "positions_angstrom": [[0.037, 5.778, 14.241], [0.478, 7.394, 14.009], [6.375, 7.403, 9.401], [1.159, 3.825, 6.201], [6.919, 7.622, 6.217], [6.469, 1.469, 6.438], [10.126, 3.956, 10.036], [9.469, 2.63, 10.716], [9.672, 7.197, 17.36], [7.841, 10.294, 11.302], [3.885, 9.98, 11.507], [8.874, 3.632, 6.527], [10.361, 4.846, 8.702], [8.159, 2.892, 14.272], [3.841, 4.795, 6.005], [1.033, 4.197, 7.788], [7.846, 0.888, 7.116], [7.303, 0.892, 10.234], [4.712, 9.929, 10.111], [4.77, 3.497, 5.606], [6.612, 6.52, 12.225], [10.001, 1.199, 10.17], [9.885, 8.143, 13.082], [8.081, 8.376, 7.101], [1.217, 0.791, 8.438], [5.02, 6.309, 12.525], [1.856, 8.238, 7.619], [4.925, 2.687, 13.978], [0.447, 0.018, 9.599], [8.982, 2.022, 6.82], [10.392, 9.069, 9.071], [1.985, 7.348, 13.418], [5.46, 8.518, 10.113], [2.43, 4.134, 12.396], [2.26, 1.358, 7.335], [3.602, 4.779, 7.604], [3.718, 9.927, 8.829], [9.513, 2.196, 13.681], [2.317, 4.683, 5.413], [7.85, 2.399, 10.638], [3.487, 3.278, 11.522], [7.567, 8.204, 8.66], [1.594, 2.268, 6.187], [10.159, 4.002, 5.575], [4.715, 6.122, 5.684], [6.066, 3.047, 6.489], [0.529, 8.236, 15.41], [5.678, 0.732, 10.147], [0.318, 7.854, 8.094], [0.245, 6.421, 8.868], [1.37, 10.103, 10.847], [8.157, 9.908, 6.56], [0.192, 2.754, 14.686], [4.162, 3.597, 8.547], [9.928, 2.833, 12.259], [2.502, 0.314, 11.716], [7.372, 3.883, 5.965], [3.384, 2.216, 8.148], [7.768, 0.681, 8.701], [3.17, 9.232, 7.452], [5.41, 7.195, 6.693], [3.944, 3.919, 10.107], [6.883, 6.469, 10.608], [0.63, 7.74, 16.956], [5.585, 6.609, 8.208], [2.811, 0.039, 6.559], [2.773, 1.838, 11.237], [9.612, 7.793, 6.974], [8.996, 4.578, 7.849], [4.389, 8.449, 6.761], [5.712, 3.369, 8.061], [5.54, 1.186, 14.206], [4.025, 10.248, 25.02], [9.812, 6.689, 19.941], [5.497, 10.249, 23.635], [3.188, 10.201, 21.334], [2.732, 8.505, 25.392], [8.017, 6.747, 23.44], [7.423, 9.831, 14.968], [7.232, 1.5, 21.828], [0.516, 1.533, 20.093], [8.021, 3.248, 23.442], [9.292, 8.49, 21.542], [4.025, 3.248, 25.022], [6.609, 5.001, 23.926], [9.673, 2.848, 20.634], [7.349, 1.289, 15.588], [5.492, 6.749, 23.633], [-0.074, 1.498, 25.443], [-0.074, 8.5, 25.445], [5.426, 1.33, 19.027], [1.715, -0.214, 19.98], [7.825, 3.403, 21.277], [4.16, 1.47, 21.075], [6.687, 5.124, 21.716], [2.772, 10.249, 23.434], [5.173, 8.497, 25.448], [1.599, 8.357, 21.659], [9.277, 3.248, 25.023], [7.09, 6.912, 19.585], [1.359, 5.003, 23.921], [1.658, 4.973, 21.883], [7.759, 6.597, 15.569], [1.621, 1.537, 21.824], [1.362, 1.5, 23.919], [0.241, 6.752, 23.63], [5.754, 3.618, 15.006], [6.612, 1.498, 23.928], [3.369, 2.434, 14.478], [9.271, 5.03, 21.893], [5.778, 5.123, 19.63], [8.223, 6.721, 21.32], [5.497, 3.249, 23.636], [3.665, 1.755, 18.202], [1.361, 8.501, 23.918], [0.246, 10.25, 23.629], [-0.076, 5.0, 25.445], [5.17, 5.0, 25.448], [6.096, 8.536, 17.6], [3.072, 3.172, 21.391], [9.275, 6.749, 25.022], [8.023, 10.242, 23.442], [4.17, 8.492, 21.402], [9.683, -0.013, 20.187], [4.144, 4.806, 21.09], [7.989, 10.161, 21.312], [2.77, 3.251, 23.438], [9.28, 10.246, 25.022], [7.983, 5.001, 25.396], [7.986, 1.501, 25.397], [0.272, 8.599, 20.164], [2.73, 5.005, 25.392], [4.155, 9.969, 19.246], [0.996, 8.852, 18.096], [6.61, 8.499, 23.926], [2.765, 6.758, 23.436], [0.244, 3.251, 23.63], [2.733, 1.502, 25.391], [4.022, 6.751, 25.021], [5.174, 1.498, 25.448], [3.11, 6.643, 21.213], [6.712, -0.179, 19.765], [7.983, 8.498, 25.398], [0.155, 4.84, 20.486], [7.002, 7.933, 12.941], [8.364, 9.424, 13.029], [0.84, 1.487, 18.103], [10.342, 2.869, 16.862], [1.904, 3.969, 14.326], [4.051, 4.607, 18.111], [2.848, 10.208, 16.162], [3.34, 5.195, 14.905], [6.248, 1.377, 17.189], [6.451, 8.185, 15.769], [4.67, 8.841, 14.449], [5.651, 8.47, 19.688], [2.067, 4.985, 18.064], [5.046, 6.717, 15.651], [3.705, 0.098, 14.516], [6.799, 8.478, 21.69], [3.863, 6.981, 13.943], [6.09, 3.063, 19.86], [4.853, 3.107, 12.424], [5.003, 4.891, 16.368], [8.066, 4.623, 19.61], [8.885, 4.314, 16.441], [1.784, 6.588, 16.963], [9.024, 1.453, 16.539], [-0.028, 4.484, 18.382], [1.676, 3.756, 16.442], [4.5, 6.775, 19.642], [2.535, 0.174, 18.025], [1.794, 6.241, 19.734], [1.765, 3.372, 19.869], [9.281, 0.632, 13.684], [2.183, 0.184, 13.281], [6.495, 5.215, 17.635], [7.526, 5.372, 12.897], [8.569, 5.121, 14.551], [8.551, 5.683, 17.963]]}, "run_times": ["melt and quench of 2 cells with the learned potential PET-MAD, 64 runs (180 atoms): 3,702 to 5,894 s each on 4 vCPUs (AMD EPYC, Intel Xeon).", "r²SCAN relaxation, 128 runs (180 atoms): 91 to 1,520 s each on 16 vCPUs (AMD EPYC, Intel Xeon).", "HSE06 single point, 4 runs (180 atoms): 464 to 622 s each on 16 vCPUs (AMD EPYC)."]}